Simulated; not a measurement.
{"fragment": "SiBr3Cl", "formula": "SiBr3Cl", "face": "Mo₃Si(110)", "about": "Part of a network of reactions for the thermal atomic layer deposition of Mo3Si on itself. The slab was cut from the crystal at rev-vdW-DF2's lattice (a = 4.891 Å), and is 6.7 Å thick, with its lowest 44% of atoms held and Si outermost. In rev-vdW-DF2 it had the lowest surface energy of 15 endings of 5 low-index faces that aren't polar, each in its smallest cell, at chemical potentials midway between those of the film's equilibria with its two neighbouring solids. In rev-vdW-DF2's tests of this slab with Cl, CO and an adatom, a finer k-mesh than the energies' moved an energy of adsorption by up to 0.008 eV (0.5%), a wider cell (where the site was the same) by 0.005 eV (0.3%), and more held layers by 0.05 eV (3.1%), where the percentages are of those energies' mean size.", "method": "Plane-wave PAW DFT. rev-vdW-DF2 made the structures and vibrations, from starts that learned potentials proposed, and r²SCAN+rVV10, optB88-vdW and RPBE are single points on those structures. optB88-vdW is close kin to rev-vdW-DF2, so their agreement shows little, and RPBE has no dispersion, so it binds large fragments too weakly. A star marks what is adsorbed. Each fragment is alone in its cell on a clean face, where a film that grows is crowded and rough. Energies are electronic, with no zero-point energy unless they say so. The slab is Mo48Si24, with its lowest 32 atoms held, in a cell of 1.35 nm² by 25 Å, with a dipole correction. Its k-mesh is 2×2 shifted for structures and 3×3 shifted for energies, which are extrapolated from a Gaussian smearing of 0.2 eV. Each energy had a search for lower electronic states. rev-vdW-DF2's also tested for a magnet, and the other methods have spin only where it found one. Free molecules and solids were relaxed in rev-vdW-DF2 too, in cells and meshes of their own, and each method has one cutoff for them and the slab. Atoms count as bonded within 1.22 times the sum of their covalent radii plus 0.1 Å, and hollows of different stacking aren't told apart. Wavenumbers are with the slab held still, so by the reduced mass the stretch of a bond to one of its atoms is too low, by up to about half where that atom is much the lighter.", "search": "The learned potential PET-MAD relaxed 112 starts, which were made by bringing the free molecule down onto the face, so a form that lies behind a barrier isn't among them. It then tried 96 changes to the lowest. Another learned potential relaxed 144 more starts. DFT relaxed 5 of the proposed structures.", "known_errors": ["Against 9 binding energies of H, O and small molecules on Ru, Rh and Ir, derived from measurements, the mean absolute error was 0.33 eV (29% of the mean size) in rev-vdW-DF2, 0.49 (43%) in r²SCAN+rVV10, 0.33 (29%) in optB88-vdW and 0.29 (25%) in RPBE. In rev-vdW-DF2, all of them were too strong. RPBE's error is mostly that of NH₃ and two alkanes, which it binds too weakly or not at all. In rev-vdW-DF2, 7 differences between them of over 0.2 eV (0.61 on average) were 25% off, and 100% had the right sign. So rev-vdW-DF2 missed our pass mark (0.2 eV and 25%, with differences under 50% off and 85% right in sign). Trends between faces are barely tested. No measured case had a halogen, a precursor or a large ligand, or was on Mo or a compound.", "A random 75 early fragments were searched again, about three times as hard and from another seed. In rev-vdW-DF2 that found a state over 0.1 eV lower (3% of a mean formation energy) in 6 of them, by at most 0.8 eV. The larger ones among them had had about 50 to 65 starts on PET-MAD, where later ones have 112."], "adsorption_energy_eV": {"reaction": "SiBr3Cl(g) → SiBr3Cl*", "rev-vdW-DF2": -0.63, "r²SCAN+rVV10": -0.66, "optB88-vdW": -0.71, "RPBE": 0.42, "range": "1.13 eV, 187% of their mean size (0.08 eV without RPBE)", "signs": "differ, but only by RPBE's"}, "formation_energy_eV": {"reaction": "HCl(g) + SiH4(g) + 3 HBr(g) → SiBr3Cl* + 4 H2(g)", "rev-vdW-DF2": -3.66, "r²SCAN+rVV10": -3.83, "optB88-vdW": -3.83, "RPBE": -2.23, "range": "1.60 eV, 47% of their mean size (0.17 eV without RPBE)", "signs": "agree"}, "desorption": {"about": "Whole, by detailed balance with an ideal gas, assuming that every collision sticks with no barrier, on 15 sites a nm². It may react sooner. The adsorbate's atoms vibrate harmonically on a rigid slab, with imaginary modes and those under 50 cm⁻¹ raised to that, which understates the entropy of what is loosely bound.", "°C": [200, 300, 400], "rev-vdW-DF2_zero_point_change_on_adsorbing_eV": 0.01, "free_energy_of_adsorption_at_10_Pa_eV": {"rev-vdW-DF2": [0.67, 0.93, 1.18], "r²SCAN+rVV10": [0.65, 0.9, 1.16], "optB88-vdW": [0.6, 0.85, 1.11]}, "log10_rate_constant_per_s": {"rev-vdW-DF2": [10.8, 11.8, 12.4], "r²SCAN+rVV10": [10.6, 11.6, 12.3], "optB88-vdW": [10.0, 11.1, 11.9], "range": [0.8, 0.7, 0.5]}, "unbound_at_this_structure_or_too_weakly_bound_for_a_rate_in": ["RPBE"]}, "in_rev-vdW-DF2": {"bonded": "Br to 1 Mo (×2)", "bonds_to_the_slab_Å": {"Br3–Mo(s)": [3.11], "Br5–Mo(s)": [2.92]}, "own_bonds_Å": {"Cl1–Si2": 2.04, "Si2–Br3": 2.24, "Si2–Br4": 2.21, "Si2–Br5": 2.26}, "bader_charge_e": -0.03, "bader_charges_e": {"Cl1": -0.71, "Si2": 2.5, "Br3": -0.61, "Br4": -0.61, "Br5": -0.6}, "work_function_eV": {"clean": 4.7, "with_it": 4.27}, "d_band_centre_of_the_bonded_atoms_when_clean_eV": -0.28, "largest_move_of_a_slab_atom_Å": 0.08, "wavenumbers_cm-1": "19 24 31 40 42 59 92 96 136 140 143 233 420 455 553", "poses_and_their_eV_above_it_on_the_structures_mesh": [["Br to 1 Mo (×2)", 0.0], ["Br to 1 Mo", 0.04], ["Br to 1 Mo", 0.06], ["no bond to the slab", 0.12]], "structure_Å": "Cl1 0.00 0.00 5.40; Si2 0.65 0.01 3.46; Br3 0.12 -1.96 2.55; Br4 2.83 0.33 3.41; Br5 -0.44 1.68 2.40; Mo(s) 0.40 -1.65 -0.53; Mo(s) -0.48 1.33 -0.50"}, "run_times": ["a search for a fragment's poses with the learned potential PET-MAD (77 atoms): 599 s on 16 vCPUs (AMD EPYC).", "relaxations with a learned potential, and not DFT (77 atoms): 11 s on one shared H100.", "rev-vdW-DF2 relaxation of a slab, 6 runs (72 to 77 atoms): 31 to 148 s each on 16 vCPUs (AMD EPYC).", "rev-vdW-DF2 single point on a slab, with a search for lower electronic states, 4 runs (72 to 77 atoms): 15 to 381 s each on 16 vCPUs (AMD EPYC).", "r²SCAN+rVV10 single point on a slab, with a search for lower electronic states, 2 runs (72 to 77 atoms): 108 to 222 s each on 16 vCPUs (AMD EPYC).", "optB88-vdW single point on a slab, with a search for lower electronic states, 2 runs (72 to 77 atoms): 43 to 73 s each on 16 vCPUs (AMD EPYC).", "RPBE single point on a slab, with a search for lower electronic states, 2 runs (72 to 77 atoms): 35 to 80 s each on 16 vCPUs (AMD EPYC).", "rev-vdW-DF2 force constants of an adsorbate by finite differences in the DFT code (77 atoms): 822 s on 16 vCPUs (AMD EPYC)."]}